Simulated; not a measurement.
{"formula": "SrCa3V4O12", "space_group": "Pm", "property": "orbital make-up of the electronic states", "method": {"name": "r²SCAN+U (U = 1 eV on V), with Löwdin's projections of the states", "program": "our DFT code", "known_error": "In our tests on eleven compounds of Cr to Ni, VASP's U, which acts on other orbitals than our DFT code's, gave the d states 1 to 9 points more of the valence edge, in one made the lowest empty state another band's, and moved the d states' centre up by up to 0.4 eV and the anion's p down by up to 0.6 in the five where those were compared, while another choice of orbitals often changes a share by 10 to 60% of itself."}, "notes": ["Our DFT code projects the states on free atoms' orbitals, made orthogonal by Löwdin's method, and our own script averages over energy, so counts and shares are approximate.", "A shell's centre is the mean energy of the middle 80% of its filled states, over all its element's atoms, and its marks are the means around their 10% and 90% points. Its count includes its share of the bonds, so a formally empty shell has one too.", "What a shell has below the lowest energy that is counted, as in the 2s bands of N, O and F, is left out, so its count can be short.", "Energies are from the valence-band top, and states are counted down to −12 eV. A shell may have gaps between its marks, so its centre is a mean and needn't be a level. Weight in a distant band can pull a mark far out, and the centre too.", "The U lowers the filled states of the shell that it acts on and raises the empty ones, so these figures depend on its size.", "The shares of the highest filled and the lowest empty state are means over any states that are degenerate with them. Those within 0.3 eV can differ, since a flatter band nearby can outweigh that state.", "The rest of the states lies in shells that aren't named, such as most elements' outer s, or in no orbital, as between the atoms. Most metals' empty p shells aren't projected on, so their neighbours' counts and shares take in part of that weight.", "The empty d shells of Sr and Ca are projected on for the shares, and not for the counts.", "The d shells of Sr and Ca are wide enough to take in part of the neighbours' states, so their weight in the filled states can be too high.", "The remaining notes are on the crystal's structure and ground state.", "r²SCAN+U can choose the wrong magnetic order, or give one to a crystal that really has none.", "A U can give moments to a compound with one d electron that really has none, as it does the metal SrVO₃, and VO₂, whose ions really pair."], "caution": "The crystal's structure or ground state is in some doubt; see the notes after the results.", "values": {"filled_shells": {"V 3d": {"electrons_per_atom": 3.0, "centre_eV": -3.75, "lower_mark_eV": -5.9, "upper_mark_eV": -0.1}, "O 2p": {"electrons_per_atom": 5.1, "centre_eV": -3.67, "lower_mark_eV": -5.7, "upper_mark_eV": -1.8}}, "shares_within_0.3_eV_of_the_valence_band_top_percent": {"V 3d": 67, "O 2p": 29, "Ca 3d": 1, "the rest": 2}, "shares_within_0.3_eV_of_the_conduction_band_bottom_percent": {"V 3d": 84, "O 2p": 14, "Ca 3d": 1, "the rest": 1}, "shares_of_the_highest_filled_state_percent": {"V 3d": 64, "O 2p": 33, "Ca 3d": 1, "the rest": 2}, "shares_of_the_lowest_empty_state_percent": {"V 3d": 87, "O 2p": 11, "Ca 3d": 1}}, "structure": {"cell": {"a": 5.313, "b": 7.741, "c": 5.336, "beta": 90.1}, "sites": [["Sr", "1a", 0.0023, 0, -0.0004], ["Ca", "1a", 0.491, 0, 0.5027], ["Ca", "1b", 0.0506, 0.5, 0.0054], ["Ca", "1b", 0.5456, 0.5, 0.5043], ["V", "2c", 0.0192, 0.2525, 0.5052], ["V", "2c", 0.5206, 0.2531, 0.0031], ["O", "1a", 0.042, 0, 0.463], ["O", "1a", 0.5144, 0, 0.0616], ["O", "1b", 0.518, 0.5, 0.9422], ["O", "1b", 0.9982, 0.5, 0.562], ["O", "2c", 0.2447, 0.2346, 0.7909], ["O", "2c", 0.294, 0.2843, 0.2927], ["O", "2c", 0.738, 0.2193, 0.7022], ["O", "2c", 0.7968, 0.2789, 0.2058]], "relaxed_in": "r²SCAN+U (U = 1 eV on V)", "starting_structure": "a calculated one from the Materials Project"}, "ground_state": {"method": "r²SCAN+U", "program": "our DFT code", "energy_above_hull_meV_per_atom": 20, "magnetic_order": "antiferromagnetic"}, "notes_on_the_results": {"notes": ["The remaining notes are on the crystal's structure and ground state.", "The electrons with a U may settle in several states, and this is the lowest that a search found in this cell."]}, "run_times": {"this_property": ["Our DFT code, r²SCAN+U single point with density of states, 2 runs (20 atoms, 144 k-points, 847-point k-mesh for the density of states, spin-polarised): 4.6 to 5.0 min each on 16 vCPUs (AMD EPYC).", "Of these, the runs added for the analysis of the shells (methods run: r²SCAN+U) used 73 vCPU-minutes.", "Of these, the runs added for the analysis of the band edges (methods run: r²SCAN+U) used 79 vCPU-minutes.", "A calculation may also rest on runs that weren't added for it."]}}